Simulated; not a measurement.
{"formula": "MgCdO2", "space_group": "Cm", "property": "second-order optical susceptibility", "method": {"name": "r²SCAN perturbation theory to third order, for the electrons at low frequency with the ions held", "program": "The DFT code, with our own scripts for the figures over directions", "known_error": "In our tests on CdTe, ZnGeP₂, GaAs and ZnO, whose gaps in r²SCAN are under 1.5 eV, the largest entries were 1.2, 1.2, 1.35 and 3.2 times those measured with infrared light (ZnO's by Zu et al., arXiv:2304.14532), and a smaller entry was far rougher."}, "notes": ["The response has local fields but no excitons, and keeps r²SCAN's own gap, which is about 1.5 eV on its k-mesh, though a mesh can miss the band edges.", "d is half of χ⁽²⁾, in Voigt's notation with x along a, y along b and z normal to both. Symmetry, and Kleinman's at low frequency, gives the entries that aren't listed, and all change sign in the inverted crystal.", "A powder's d is Kurtz and Perry's root mean square over orientations, which ignores phase matching. The largest d is a size, without its sign.", "Miller's ratio is the powder's d over the cube of the mean linear susceptibility.", "The remaining notes are on the crystal's structure and ground state.", "The gap of an oxide of Zn, Cd, In or tetravalent Sn in r²SCAN is often half the real one."], "caution": "The crystal's structure or ground state is in some doubt; see the notes after the results.", "structure": {"cell": {"a": 11.229, "b": 3.363, "c": 5.952, "beta": 99.67}, "sites": [["Mg", "2a", 0, 0, 0], ["Mg", "2a", 0.2581, 0, 0.7583], ["Cd", "2a", 0.5074, 0, 0.5137], ["Cd", "2a", 0.7488, 0, 0.2342], ["O", "2a", 0.0811, 0, 0.7308], ["O", "2a", 0.3088, 0, 0.4593], ["O", "2a", 0.549, 0, 0.1668], ["O", "2a", 0.8222, 0, 0.9148]], "relaxed_in": "r²SCAN", "starting_structure": "a calculated one from the Alexandria database"}, "values": {"powder_d_pm_per_V": 8.46, "largest_d_with_pump_and_harmonic_polarised_alike_pm_per_V": 14.1, "light_polarised_for_that_d": "at θ = 53° from z and φ = 76° from x", "d_pm_per_V": {"d32": -10.7, "d11": 8.75, "d13": -4.07, "d12": -3.01, "d33": -2.99, "d31": 0.57}, "refractive_indices_for_light_polarised": {"at θ = 56° from z and φ = 0° from x": 1.973, "at θ = 34° from z and φ = 180° from x": 1.984, "along b": 1.984}, "miller_ratio_pm_per_V": 0.339}, "ground_state": {"method": "r²SCAN", "program": "dft", "energy_above_hull_meV_per_atom": 121, "magnetic_order": "none"}, "notes_on_the_results": {"notes": ["The remaining notes are on the crystal's structure and ground state.", "Another structure of this formula, one from OQMD in space group R-3m, lies 62 meV per atom below the crystal."]}, "run_times": {"this_property": ["r²SCAN DFPT Raman tensors and χ⁽²⁾ with their ground state (8 atoms, 196 k-points, 1,800-point k-mesh for the density and further k-points of its own for the field's response): 7.2 min on 16 vCPUs (AMD EPYC)."]}}